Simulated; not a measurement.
{"formula": "SrS", "space_group": "Fm-3m", "property": "phonon spectrum", "method": {"name": "harmonic phonons by finite displacements in r²SCAN+rVV10", "program": "The DFT code for the forces and phonopy 4.13 for the interpolation, with our own scripts for the force constants and sums", "known_error": "In our tests of r²SCAN on insulators without moments, the highest optical frequency at Γ, without any longitudinal shift, was typically 1.3% from the measured one (91 crystals) and the entropy at 298 K 1.2% (62), with nine in ten within about 6 and 4%, but one soft polar mode was 30% too low."}, "notes": ["The force constants are from frozen waves at 11 distinct wavevectors, on a superlattice that is at least 20 Å across.", "The LO–TO splitting is from Born charges and ε∞ found by perturbation theory with r²SCAN.", "The optical frequencies at Γ are without the shift of the longitudinal modes.", "The sums over the modes are given whether or not the crystal survives to each temperature, and leave out anharmonicity and thermal expansion.", "An instability between the calculated wavevectors could be missed, as could a weak one to a uniform strain.", "The Debye temperature is that of a Debye spectrum with the same mean frequency, and can lie far from the usual one, which rests on the sound waves.", "The dispersion's lines are in the reciprocal axes of the conventional cell, and run from Γ up to the wave that doubles the primitive cell. A point with * is interpolated, which is least sure for the lowest branches, and can make a real mode imaginary. At ζ = 0 the longitudinal modes have their shift for that direction.", "The remaining notes are on the crystal's structure and ground state.", "The gap in r²SCAN+rVV10 is typically 20 to 30% too narrow, by our tests."], "values": {"has_imaginary_modes": false, "highest_frequency_cm-1": 293, "optical_frequencies_at_gamma_cm-1": [191, 191, 191], "highest_longitudinal_frequency_at_gamma_cm-1": 293, "frequencies_at_zone_boundary_cm-1": {"X": [88, 88, 135, 202, 202, 226], "L": [108, 108, 182, 192, 192, 252]}, "dispersion_cm-1": {"(ζ, 0, 0)": {"ζ = 0": [0, 0, 0, 191, 191, 293], "ζ = 1/4*": [36, 36, 77, 193, 193, 284], "ζ = 1/2": [64, 64, 132, 198, 198, 253], "ζ = 3/4*": [82, 82, 144, 202, 202, 230], "ζ = 1": [88, 88, 135, 202, 202, 226]}, "(ζ, ζ, 0)": {"ζ = 0": [0, 0, 0, 191, 191, 293], "ζ = 1/4": [52, 69, 96, 191, 196, 280], "ζ = 1/2": [97, 107, 154, 192, 208, 247], "ζ = 3/4": [102, 125, 131, 198, 221, 222], "ζ = 1": [88, 88, 135, 202, 202, 226]}, "(ζ, ζ, ζ)": {"ζ = 0": [0, 0, 0, 191, 191, 293], "ζ = 1/8*": [41, 41, 59, 192, 192, 289], "ζ = 1/4*": [76, 76, 115, 193, 193, 279], "ζ = 3/8*": [99, 99, 160, 192, 192, 264], "ζ = 1/2": [108, 108, 182, 192, 192, 252]}}, "density_of_states": {"bin_width_cm-1": 20, "percent_of_modes": [0, 0, 1, 4, 11, 18, 5, 8, 2, 18, 15, 7, 6, 3, 1]}, "mean_frequency_cm-1": 163, "mean_frequency_by_element_cm-1": {"Sr": 123, "S": 204}, "debye_temperature_of_the_mean_frequency_K": 313, "widest_gap_cm-1": 9, "branch_groups": [{"branches": 3, "range_cm-1": [0, 182], "kinetic_energy_percent": {"Sr": 90, "S": 10}}, {"branches": 3, "range_cm-1": [191, 293], "kinetic_energy_percent": {"S": 90, "Sr": 10}}], "zero_point_energy_meV_per_atom": 30.4, "vibrational_free_energy_meV_per_atom": {"50 K": 30, "100 K": 26, "200 K": 8, "298 K": -22, "600 K": -156, "1000 K": -393}, "vibrational_entropy_J_per_K_mol_atoms": {"50 K": 3.0, "100 K": 10.9, "200 K": 24.3, "298 K": 33.5, "600 K": 50.4, "1000 K": 63.0}, "isochoric_heat_capacity_J_per_K_mol_atoms": {"50 K": 6.9, "100 K": 16.0, "200 K": 22.0, "298 K": 23.6, "600 K": 24.6, "1000 K": 24.8}, "isochoric_specific_heat_at_298_K_J_per_g_K": 0.394, "mean_on_site_force_constant_N_per_m": {"Sr": 87, "S": 82}, "rms_displacement_along_one_axis_at_298_K_Å": {"Sr": 0.09, "S": 0.092}, "rms_displacement_along_one_axis_at_0_K_Å": {"Sr": 0.042, "S": 0.053}}, "measured": ["The measured heat capacity is 24.35 J/(K·mol of atoms), at 298.15 K (quoted by the CRC Handbook of Chemistry and Physics, 2000).", "The measured standard entropy is 34.1 J/(K·mol of atoms), at 298.15 K (quoted by the CRC Handbook of Chemistry and Physics, 2000).", "A measured heat capacity is at constant pressure, and so tends to lie above one at constant volume. It also includes any share of the spins and of the conduction electrons.", "A measured entropy includes any share of the spins and of the conduction electrons, and what expansion adds, which a value at a fixed volume leaves out.", "Measured: heat capacity 48.7 J/(mol K) (298 K).", "Measured: standard entropy 16.3 cal/(mol K) (298.15 K, low-temperature calorimetry).", "Measured: standard entropy 68.2 J/(mol K), or 34.1 J/(K·mol of atoms) (cubic, 298 K).", "Measured: standard entropy 68.2 J/(mol K) (298.15 K, evaluated compilation).", "Measured: zone-centre LO phonon 282 cm⁻¹.", "Measured: zone-centre LO phonon 284 cm⁻¹ (NaCl type).", "Measured: zone-centre TO phonon 194 cm⁻¹ (NaCl type).", "Measured: zone-centre TO phonon 185 cm⁻¹."], "structure": {"cell": {"a": 6.016}, "sites": [["Sr", "4a", 0, 0, 0], ["S", "4b", 0.5, 0.5, 0.5]], "relaxed_in": "r²SCAN+rVV10", "starting_structure": "a measured one from the Crystallography Open Database"}, "ground_state": {"method": "r²SCAN+rVV10", "program": "dft", "energy_above_hull_meV_per_atom": 0, "magnetic_order": "none"}, "notes_on_the_results": {"notes": ["The zone's boundary is listed only where a wave doubles the cell. The softest mode there has 82% of its kinetic energy on Sr and 18% on S, and moves the atoms mostly across the wavevector. Sr moves furthest."]}, "run_times": {"this_property": ["r²SCAN+rVV10 single point, 6 runs: from 5 s to 12 s (both of those: 2 atoms, 8×8×8 k-mesh) on 4 vCPUs (AMD EPYC), summing to 54 s.", "r²SCAN+rVV10 single point, 11 runs: from 7 s (8 atoms, 128 k-points) to 16 s (16 atoms, 64 k-points) on 16 vCPUs (AMD EPYC), summing to 2.4 min.", "r²SCAN DFPT permittivity and Born charges with their ground state (2 atoms, 6×6×6 k-mesh, further k-points of its own for the field's response): 5 s on 4 vCPUs (AMD EPYC).", "phonopy, phonon spectrum and thermal properties from given force constants (2 atoms): 2 s on 4 vCPUs (AMD EPYC).", "phonopy, phonon density of states from given force constants (2 atoms): 3 s on 4 vCPUs (AMD EPYC).", "phonopy, phonon dispersion from given force constants (2 atoms): 2 s on 4 vCPUs (AMD EPYC).", "Together these used 42 vCPU-minutes."]}}